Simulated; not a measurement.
{"formula": "AlN", "space_group": "P6_3mc", "property": "a dopant's or impurity's charge states, levels and formation energy", "of": {"defect": "interstitial Co"}, "series": ["Guests between the atoms in AlN (P6_3mc)", "Co between the atoms in different crystals"], "results": {"r²SCAN": {"method": {"name": "r²SCAN supercell at one k-point, searched from several starting structures in PBEsol, corrected for its size, and set against HSE06's band edges, with the energies of the states that are stable or nearly so from a larger supercell of 156 atoms", "program": "VASP 6.6.1 for the supercells and the alignment of the band edges, and our DFT code for the host's permittivities, gap in HSE06 and competing phases, with our own scripts for the search, the relaxations and the size correction", "known_error": "As it's run here, against 10 measured levels of interstitials (all in Si or Ge), this method was 0.08 eV off on average, or 7% of the gap (18% at worst), where guessing mid-gap is 27% off. Any that it didn't find in the gap (2) count as at its edge. That passed our mark. The tests of the method as it's run here weren't blind: the calculation, and our rules for which values count, were refined after results on those cases had been seen, though nothing was fitted to them. Formation energies were checked only for 8 interstitial 3d metals in Si, and were 0.43 eV (16%) from measured ones on average, and mostly too low.", "formation_energies": "They are VASP's, all lowered by 0.05 eV, which is our DFT code's difference from it on single points at a charge of +1, each with its own elements. That is because VASP's PAW files here are lighter."}, "values": {"host_band_gap_in_HSE06_eV": 5.6, "stable_charges": [3, 2, 1, 0, -1], "further_charges_may_be_stable": true, "transition_levels": [{"charges": "+3/+2", "above_valence_band_eV": 0.72, "below_conduction_band_eV": 4.88}, {"charges": "+2/+1", "above_valence_band_eV": 1.4, "below_conduction_band_eV": 4.19}, {"charges": "+1/0", "above_valence_band_eV": 4.14, "below_conduction_band_eV": 1.46}, {"charges": "0/-1", "above_valence_band_eV": 4.63, "below_conduction_band_eV": 0.97}], "formation_energy_with_fermi_level_at_valence_band_top_eV": {"+3": 0.12, "+2": 0.84, "+1": 2.24, "0": 6.38, "-1": 11.01, "-2": 17.02}, "formation_energy_with_fermi_level_in_mid_gap_eV": 5.04, "growth_for_these_energies": {"favours_the_defect": "most", "chemical_potentials_from_elements_at_0_K_eV": {"Co": 0.0}, "in_equilibrium_with": ["elemental Co"]}, "unpaired_electrons": {"+3": 0, "+2": null, "+1": 2, "0": 1, "-1": 0}}, "bader_charges": {"method": "Bader's partition of r²SCAN's density in our DFT code, on VASP's structures and spins, in units of e. They are usually much smaller than formal charges.", "by_the_cell's_charge": {"+3": {"guest": 0.86, "nearest_neighbours": [{"element": "Al", "count": 3, "mean_charge": 2.5, "in_the_perfect_crystal": 2.5}, {"element": "N", "count": 6, "mean_charge": -2.26, "in_the_perfect_crystal": -2.5}]}, "+2": {"guest": 0.79, "nearest_neighbours": [{"element": "Al", "count": 3, "mean_charge": 2.49, "in_the_perfect_crystal": 2.5}, {"element": "N", "count": 6, "mean_charge": -2.36, "in_the_perfect_crystal": -2.5}]}, "+1": {"guest": 0.31, "nearest_neighbours": [{"element": "Al", "count": 6, "mean_charge": 2.49, "in_the_perfect_crystal": 2.5}, {"element": "N", "count": 6, "mean_charge": -2.41, "in_the_perfect_crystal": -2.5}]}, "0": {"guest": -0.39, "nearest_neighbours": [{"element": "Al", "count": 3, "mean_charge": 2.48, "in_the_perfect_crystal": 2.5}, {"element": "N", "count": 3, "mean_charge": -2.35, "in_the_perfect_crystal": -2.5}]}, "−1": {"guest": -0.98, "nearest_neighbours": [{"element": "Al", "count": 6, "mean_charge": 2.47, "in_the_perfect_crystal": 2.5}, {"element": "N", "count": 3, "mean_charge": -2.38, "in_the_perfect_crystal": -2.5}]}}}, "second_code": {"method": "Our DFT code repeated the stable states in r²SCAN as single points on VASP's structures and spins, with its own PAW files and its own energies of the elements. It then searched each for a lower electronic state, with the spin free and the atoms held. The structures, the band edges, any change in a larger supercell and any hydrogen-like estimate are taken from the first calculation, so those aren't checked.", "levels_above_valence_band": {"(+3/+2)": {"VASP_eV": 0.72, "dft_eV": 0.72, "difference_as_percent_of_the_gap": 0.1}, "(+2/+1)": {"VASP_eV": 1.4, "dft_eV": 1.41, "difference_as_percent_of_the_gap": 0.0}, "(+1/0)": {"VASP_eV": 4.14, "dft_eV": 4.18, "difference_as_percent_of_the_gap": 0.7}, "(0/−1)": {"VASP_eV": 4.63, "dft_eV": 4.66, "difference_as_percent_of_the_gap": 0.5}}, "formation_energy_from_the_elements_in_mid_gap": {"VASP_eV": 5.09, "dft_eV": 5.04, "difference_as_percent": -0.9}, "search_by_charge": {"+3": "It found no state more than 0.05 eV lower.", "+2": "It found no state more than 0.05 eV lower.", "+1": "It found no state more than 0.05 eV lower.", "0": "It found no state more than 0.05 eV lower.", "−1": "It found no state more than 0.05 eV lower."}}, "g0w0": {"method": "Our DFT code ran G₀W₀ from r²SCAN, without spin–orbit coupling, on the host's own cell, with a k-mesh of 5×5×3, and on the defect's closed shells, with the supercell's 64 sites and one k-point. A closed shell's quasiparticle gives the level with the atoms held, and our own code corrects that for the cell's size, taking its charge as a point. VASP's energy of the relaxation that follows is added where an electron leaves, and subtracted where one arrives. A level that takes several electrons at once is the mean of its steps. These levels weren't converged in the cell's size or checked against measurements, and a d or f level can depend strongly on the functional from which G₀W₀ starts.", "host's_gap_eV": 6.4, "levels": {"(0/−1)": {"r²SCAN's_level_as_percent_of_HSE06's_gap": 83, "G₀W₀'s_level_above_its_valence_band_eV": 5.06, "as_percent_of_its_gap": 79, "steps": [{"from_charge": -1, "to_charge": 0, "G₀W₀'s_level_with_the_atoms_held_eV": 4.29, "r²SCAN's_relaxation_energy_eV": 0.8, "change_in_a_larger_supercell_eV": -0.03}]}}}}, "HSE06": {"method": {"name": "HSE06 supercell at one k-point, with the atoms relaxed from where r²SCAN left them after a search in PBEsol, and also from where the other hybrid did, and corrected for its size, with r²SCAN's changes of energy in a larger supercell of 156 atoms", "program": "Our DFT code, after the semilocal runs in VASP 6.6.1, with our own scripts for the search, the relaxations and the size correction", "known_error": "As it's run here, against 9 measured levels of interstitials (all in Si or Ge), this method was 0.13 eV off on average, or 12% of the gap (28% at worst), where guessing mid-gap is 26% off. Any that it didn't find in the gap (2) count as at its edge. That missed our pass mark, since it lacked over a fifth of the levels. It gave no value for 1 more. The tests of the method as it's run here weren't blind: the calculation, and our rules for which values count, were refined after results on those cases had been seen, though nothing was fitted to them."}, "values": {"host_band_gap_eV": 5.6, "stable_charges": [3, 2, 1, 0, -1], "transition_levels": [{"charges": "+3/+2", "above_valence_band_eV": 0.03, "below_conduction_band_eV": 5.56}, {"charges": "+2/+1", "above_valence_band_eV": 1.41, "below_conduction_band_eV": 4.19}, {"charges": "+1/0", "above_valence_band_eV": 4.37, "below_conduction_band_eV": 1.23}, {"charges": "0/-1", "above_valence_band_eV": 4.91, "below_conduction_band_eV": 0.69}]}}, "DD-RSH-CAM": {"method": {"name": "DD-RSH-CAM supercell at one k-point, with the atoms relaxed from where r²SCAN left them after a search in PBEsol, and corrected for its size, with r²SCAN's changes of energy in a larger supercell of 156 atoms", "program": "Our DFT code, after the semilocal runs in VASP 6.6.1, with our own scripts for the search, the relaxations and the size correction", "known_error": "As it's run here, against 9 measured levels of interstitials (all in Si or Ge), this method was 0.23 eV off on average, or 20% of the gap (54% at worst), and mostly too high, where guessing mid-gap is 26% off. Any that it didn't find in the gap (2) count as at its edge. That missed our pass mark, since it lacked over a fifth of the levels. It gave no value for 1 more. The tests of the method as it's run here weren't blind: the calculation, and our rules for which values count, were refined after results on those cases had been seen, though nothing was fitted to them."}, "values": {"host_band_gap_eV": 6.4, "stable_charges": [2, 1, -2], "further_charges_may_be_stable": true, "transition_levels": [{"charges": "+2/+1", "above_valence_band_eV": 2.77, "below_conduction_band_eV": 3.62}, {"charges": "+1/-2", "above_valence_band_eV": 6.25, "below_conduction_band_eV": 0.15}], "capture_of_a_carrier": {"charge_before": 2, "captures": "electron", "zero_phonon_line_eV": 3.62, "relaxation_energy_eV": 0.81, "mean_phonon_energy_meV": 89, "huang_rhys_factor": 9.1, "classical_barrier_to_nonradiative_capture_eV": 2.44, "emission_peak_if_radiative_eV": 2.81, "emission_width_at_300_K_eV": 0.65}}}}, "formation_energy_from_the_elements_in_mid_gap": {"about": "The guest comes from its element at 0 K, and any atom that it replaces returns to its own, so no compound limits their chemical potentials. The Fermi level is in the middle of HSE06's gap, and each method has its own lowest charge there. The elements have r²SCAN's structures and magnetic orders in each method, but for weak moments and moves worth under 0.05 eV, and any change that r²SCAN found in a larger supercell is added in each. Unless it's noted otherwise, the r²SCAN and rev-vdW-DF2 values are VASP's, shifted by our DFT code's difference from it on single points in r²SCAN. The HSE06 value comes from the same code and supercells as its levels, with no dispersion forces. The rev-vdW-DF2 value comes from single points in VASP on r²SCAN's structures and spins, at each charge within 0.5 eV of the lowest in r²SCAN. HSE06's and rev-vdW-DF2's formation energies haven't been checked against measurements. HSE06's value rests on elemental Co, and a hybrid is poorly suited to a magnetic metal.", "r²SCAN": {"program": "VASP, shifted towards our DFT code", "charge": 1, "energy_eV": 5.04}, "HSE06": {"program": "our DFT code", "charge": 1, "energy_eV": 4.23, "by_charge_with_fermi_level_at_valence_band_top_eV": {"+3": -0.01, "+2": 0.03, "+1": 1.44, "0": 5.8, "−1": 10.71}}, "rev-vdW-DF2": {"program": "VASP, shifted towards our DFT code", "charge": 1, "energy_eV": 5.46}, "agreement": {"on_the_sign": "they agree", "spread_eV": 1.23, "spread_as_percent_of_the_mean_size": 25}}, "explaining_quantities": {"about": "These are for the first supercell, and the charges that came out stable, except those whose energy is only an estimate. Each functional relaxes from the last one's structure, and stops once it's predicted to gain under 8 meV more (16 in r²SCAN, after its first step), so distances may be a few hundredths of an Å off its own minimum, or still the last one's. One k-point can split bonds that should be equal, by as much as 6% for a soft centre in a narrow gap, and so a splitting of that size doesn't show a real distortion. A guest's move off its site may be false too. Orbitals are Kohn–Sham ones at the supercell's one k-point, which misses the band edges, and count from that functional's own valence-band top with no correction for the cell's charge, so they aren't transition levels. The nearest atoms needn't all be bonded.", "host_band_edges_on_r²SCAN's_structure_with_the_mean_potentials_aligned": {"r²SCAN": {"valence_band_top_eV": 0.0, "conduction_band_bottom_eV": 4.91}, "HSE06": {"valence_band_top_eV": -0.65, "conduction_band_bottom_eV": 4.95}}, "host_static_permittivity_in_r²SCAN_principal_values": [7.8, 7.8, 9.2], "r²SCAN": {"moments_and_shares": "within VASP's atomic spheres", "by_charge": {"+3": {"nearest_atoms_Å": {"N": [2.03, 2.04, 2.04, 2.1, 2.11, 2.11], "Al": [2.2, 2.2, 2.2]}, "largest_move_of_a_host_atom_Å": 0.28, "the_cell's_moment_μB": 0, "highest_filled_orbital": {"eV": -0.3, "percent_on_the_guest": 2}, "lowest_empty_orbital": {"eV": 1.55, "percent_on_the_guest": 68}}, "+2": {"is_settled": false, "nearest_atoms_Å": {"N": [2.01, 2.01, 2.01, 2.32, 2.33, 2.33], "Al": [2.25, 2.25, 2.26, 2.49, 2.49, 2.5]}, "largest_move_of_a_host_atom_Å": 0.24, "the_cell's_moment_μB": 3, "moment_on_the_guest_μB": 2.35, "highest_filled_orbital": {"eV": 0.08, "percent_on_the_guest": 43}, "lowest_empty_orbital": {"eV": 1.41, "percent_on_the_guest": 87}}, "+1": {"nearest_atoms_Å": {"N": [2.06, 2.06, 2.06, 2.35, 2.36, 2.36], "Al": [2.22, 2.22, 2.22, 2.42, 2.42, 2.43]}, "largest_move_of_a_host_atom_Å": 0.18, "the_cell's_moment_μB": 2, "moment_on_the_guest_μB": 1.74, "highest_filled_orbital": {"eV": 1.51, "percent_on_the_guest": 87}, "lowest_empty_orbital": {"eV": 4.55, "percent_on_the_guest": 86}}, "0": {"nearest_atoms_Å": {"N": [1.88, 1.99, 1.99], "Al": [2.15, 2.16, 2.25, 2.33]}, "largest_move_of_a_host_atom_Å": 0.16, "the_cell's_moment_μB": 1, "moment_on_the_guest_μB": 0.91, "highest_filled_orbital": {"eV": 2.91, "percent_on_the_guest": 84}, "lowest_empty_orbital": {"eV": 4.08, "percent_on_the_guest": 84}}, "-1": {"nearest_atoms_Å": {"N": [1.95, 1.96, 1.97], "Al": [2.11, 2.12, 2.14, 2.35, 2.36, 2.37]}, "largest_move_of_a_host_atom_Å": 0.16, "the_cell's_moment_μB": 0, "highest_filled_orbital": {"eV": 3.39, "percent_on_the_guest": 82}, "lowest_empty_orbital": {"eV": 5.28, "percent_on_the_guest": 42}}}}, "HSE06": {"moments_and_shares": "Hirshfeld's and Voronoi's, in our DFT code", "by_charge": {"+3": {"nearest_atoms_Å": {"N": [2.02, 2.02, 2.02, 2.08, 2.09, 2.09], "Al": [2.21, 2.21, 2.21]}, "largest_move_of_a_host_atom_Å": 0.29, "the_cell's_moment_μB": 0, "highest_filled_orbital": {"eV": -0.3, "percent_on_the_guest": 0}, "lowest_empty_orbital": {"eV": 2.84, "percent_on_the_guest": 58}}, "+2": {"nearest_atoms_Å": {"N": [2.01, 2.01, 2.01, 2.29, 2.3, 2.3], "Al": [2.26, 2.26, 2.27, 2.5, 2.5]}, "largest_move_of_a_host_atom_Å": 0.25, "the_cell's_moment_μB": 3, "moment_on_the_guest_μB": 2.43, "highest_filled_orbital": {"eV": -0.2, "percent_on_the_guest": 11}, "lowest_empty_orbital": {"eV": 3.23, "percent_on_the_guest": 76}}, "+1": {"nearest_atoms_Å": {"N": [2.06, 2.06, 2.06, 2.33, 2.33, 2.34], "Al": [2.22, 2.22, 2.22, 2.44, 2.44, 2.45]}, "largest_move_of_a_host_atom_Å": 0.2, "the_cell's_moment_μB": 2, "moment_on_the_guest_μB": 1.74, "highest_filled_orbital": {"eV": 1.13, "percent_on_the_guest": 71}, "lowest_empty_orbital": {"eV": 6.28, "percent_on_the_guest": 13}}, "0": {"nearest_atoms_Å": {"N": [1.87, 1.98, 1.99], "Al": [2.17, 2.17, 2.27, 2.33]}, "largest_move_of_a_host_atom_Å": 0.15, "the_cell's_moment_μB": 1, "moment_on_the_guest_μB": 0.9, "highest_filled_orbital": {"eV": 2.75, "percent_on_the_guest": 66}, "lowest_empty_orbital": {"eV": 5.94, "percent_on_the_guest": 52}}, "-1": {"nearest_atoms_Å": {"N": [1.94, 1.95, 1.96], "Al": [2.12, 2.13, 2.14, 2.35, 2.36, 2.37]}, "largest_move_of_a_host_atom_Å": 0.14, "the_cell's_moment_μB": 0, "highest_filled_orbital": {"eV": 3.35, "percent_on_the_guest": 64}, "lowest_empty_orbital": {"eV": 6.28, "percent_on_the_guest": 18}}}}, "DD-RSH-CAM": {"moments_and_shares": "Hirshfeld's and Voronoi's, in our DFT code", "by_charge": {"+2": {"nearest_atoms_Å": {"N": [2.03, 2.03, 2.03, 2.28, 2.28, 2.28], "Al": [2.25, 2.25, 2.26, 2.52, 2.52]}, "largest_move_of_a_host_atom_Å": 0.26, "the_cell's_moment_μB": 3, "moment_on_the_guest_μB": 2.62, "highest_filled_orbital": {"eV": -0.28, "percent_on_the_guest": 1}, "lowest_empty_orbital": {"eV": 5.91, "percent_on_the_guest": 64}}, "+1": {"nearest_atoms_Å": {"N": [2.09, 2.1, 2.1, 2.29, 2.29, 2.3], "Al": [2.19, 2.19, 2.19, 2.48, 2.49, 2.49]}, "largest_move_of_a_host_atom_Å": 0.2, "the_cell's_moment_μB": 2, "moment_on_the_guest_μB": 1.83, "highest_filled_orbital": {"eV": 0.61, "percent_on_the_guest": 66}, "lowest_empty_orbital": {"eV": 7.2, "percent_on_the_guest": 1}}, "-2": {"nearest_atoms_Å": {"N": [2.02, 2.02, 2.09], "Al": [2.14, 2.14, 2.24, 2.36, 2.36, 2.36]}, "largest_move_of_a_host_atom_Å": 0.88, "the_cell's_moment_μB": 1, "moment_on_the_guest_μB": 1.44, "highest_filled_orbital": {"eV": 4.25, "percent_on_the_guest": 42}, "lowest_empty_orbital": {"eV": 7.16, "percent_on_the_guest": 17}}}}}, "structure": {"host": {"relaxed_in": "r²SCAN", "relaxed_by": "our DFT code", "cell": {"a": 3.107, "c": 4.979}, "sites": [["Al", "2b", "1/3", "2/3", 0], ["N", "2b", "1/3", "2/3", 0.3816]], "starting_structure": "a measured one from the Crystallography Open Database"}, "defect_in_r²SCAN": {"supercell_vectors_Å": [[7.768, 2.691, -4.979], [-1.554, 8.072, -4.979], [7.768, 2.691, 4.979]], "the_16_nearest_atoms_from_the_guest_by_charge_Å": {"+3": [["N", -1.48, 0.85, 1.1], ["N", 1.49, 0.85, 1.1], ["N", 0.01, -1.71, 1.1], ["N", 1.47, -0.85, -1.23], ["N", -1.48, -0.85, -1.24], ["N", 0.0, 1.71, -1.24], ["Al", 1.76, 1.01, -0.85], ["Al", 0.0, -2.03, -0.85], ["Al", -1.76, 1.02, -0.85], ["Al", -1.6, -0.94, 1.83], ["Al", 0.01, 1.86, 1.83], ["Al", 1.62, -0.94, 1.84], ["Al", 3.11, -1.8, -0.68], ["Al", -3.12, -1.81, -0.7], ["Al", 0.01, 3.6, -0.7], ["Al", 1.54, -0.89, -3.22]], "+2, not settled": [["N", 1.54, -0.89, 0.94], ["N", -0.01, 1.78, 0.94], ["N", -1.54, -0.88, 0.94], ["Al", 0.0, 1.97, -1.09], ["Al", -1.7, -0.98, -1.09], ["Al", 1.71, -0.98, -1.1], ["N", -1.53, 0.88, -1.51], ["N", 0.0, -1.77, -1.52], ["N", 1.53, 0.88, -1.52], ["Al", -0.01, -1.88, 1.63], ["Al", 1.63, 0.95, 1.63], ["Al", -1.64, 0.95, 1.63], ["Al", -3.11, 1.8, -0.93], ["N", -0.01, -3.6, 0.94], ["N", 3.11, 1.8, 0.94], ["Al", -0.01, -3.6, -0.94]], "+1": [["N", -1.6, -0.91, 0.93], ["N", 1.6, -0.92, 0.93], ["N", 0.0, 1.84, 0.93], ["Al", -1.69, -0.97, -1.06], ["Al", 0.0, 1.95, -1.06], ["Al", 1.69, -0.97, -1.06], ["N", -1.54, 0.89, -1.54], ["N", 0.0, -1.78, -1.54], ["N", 1.55, 0.89, -1.54], ["Al", 0.0, -1.84, 1.57], ["Al", 1.6, 0.93, 1.57], ["Al", -1.6, 0.93, 1.57], ["N", 0.0, -3.59, 0.93], ["N", 3.11, 1.8, 0.93], ["Al", -3.11, 1.8, -0.95], ["Al", 0.0, -3.59, -0.96]], "0": [["N", 1.59, -0.91, 0.4], ["N", -1.74, -0.86, 0.43], ["N", -0.12, 1.94, 0.43], ["Al", -0.11, -1.84, 1.11], ["Al", 1.54, 1.02, 1.11], ["Al", -1.72, 1.0, 1.07], ["Al", 1.51, -0.86, -1.56], ["Al", -1.66, -0.81, -1.52], ["Al", -0.13, 1.85, -1.52], ["N", -0.1, -1.75, -2.11], ["N", 1.47, 0.97, -2.11], ["N", -1.71, 0.99, -2.14], ["N", -0.09, -1.75, 2.96], ["N", 1.48, 0.96, 2.96], ["N", -1.67, 0.97, 2.94], ["N", -0.1, -3.56, 0.42]], "-1": [["N", 1.67, -0.94, 0.34], ["N", -1.69, -0.92, 0.34], ["N", -0.02, 1.94, 0.34], ["Al", -0.01, -1.88, 0.95], ["Al", 1.64, 0.97, 0.95], ["Al", -1.65, 0.97, 0.95], ["Al", 1.49, -0.85, -1.6], ["Al", -1.52, -0.84, -1.6], ["Al", -0.02, 1.75, -1.6], ["N", -0.02, -1.82, -2.28], ["N", 1.58, 0.94, -2.27], ["N", -1.62, 0.95, -2.28], ["N", -0.01, -1.81, 2.83], ["N", 1.57, 0.93, 2.83], ["N", -1.59, 0.93, 2.83], ["N", -0.02, -3.62, 0.29]]}}}, "notes": {"on all the methods": ["Charges from +3 to −3 were calculated, in a supercell of 64 atoms whose images lie 9.6 Å apart. There, at one mean-value k-point, away from Γ, VASP relaxed 95 defect structures with PBEsol, and then, with r²SCAN, the best at each charge that the defect held. A relaxation stops, often at its first step in the second functional, once it is predicted to gain under 4 meV more in the first or 8 meV in the second (16 after its first step), and that gain is counted. One that runs out of steps may have up to 50 meV left. The size correction (after Kumagai and Oba) uses a static permittivity of 7.8 to 9.2 by axis. Of the structures in PBEsol, 56 began from random places, at charges of +3, +2, +1, 0, −1 and −2. Where PBEsol left other forms near the best there, the lowest few were relaxed in r²SCAN too. Last, six in PBEsol began from the best structure of a nearby charge. That stage, with its finds carried to nearby charges, lowered the first supercell's own state by 0.07 eV at +3.", "Only its likeliest places and some random ones were calculated, so a lower one may have been missed.", "A guest that takes a host atom's site, and leaves that atom between the others, can count as this defect too, but the search often misses such forms. The values aren't compared with those of the two as separate defects, which may cost less.", "Only the nearest neighbours are listed, so longer bonds may be left out.", "Every value leaves out spin–orbit coupling, which in r²SCAN hardly changes the host's gap.", "The host was relaxed with its symmetry kept. On a coarser k-mesh that both codes took, VASP's gap with the supercell's PAW files differs from our DFT code's in HSE06 by −0.013 eV (−0.2%), and in DD-RSH-CAM by −0.056 eV (−0.9%). The conduction-band bottom is set by our DFT code's gap, so depths below it from VASP's cells would change by as much against VASP's own.", "DD-RSH-CAM's share of exact exchange comes from the electronic permittivity in r²SCAN, and wasn't made self-consistent. Fitted to the screening in the random-phase approximation on r²SCAN's bands, its inverse range is 1.43 Å⁻¹.", "The search can still miss a lower structure. In 91 settled defects of a random sample, twelve further random starting structures at each charge that they held lowered the least energy at some Fermi level by over 0.1 eV in 11, in r²SCAN's first supercell. The median of those falls was 0.4 eV (17% of the gap), and the largest 1.9 eV. Counting unstable charges too, 27 of 424 states fell by over 0.1 eV. This record's values include no such further random structures.", "At a charge of +3, the stage with random starts replaced the search's earlier state, for a gain of under 0.5 eV. That earlier state didn't go on to any larger supercell or hybrid, where it could be the lower. ", "To scale any error here, 0.1 eV is 1.8% of this crystal's gap in HSE06. The tests and other runs of ours that the methods' notes cite mostly used earlier builds of the programs."], "on r²SCAN": ["Aligned by the mean electrostatic potential, HSE06's valence-band top lies 0.65 eV below r²SCAN's, and its conduction-band bottom 0.04 eV above r²SCAN's, whose gap is 4.91 eV with the supercell's settings. Unless it is said below, a deep level stays put while those edges move, so its depth changes by that edge's shift.", "With r²SCAN, VASP also relaxed the states that are stable or nearly so in a larger supercell, of 156 atoms whose images lie 12.3 Å apart, and corrected them likewise. That changed their energies by −0.06 eV at +3, −0.09 eV at +2, −0.05 eV at +1, −0.01 eV at 0 and −0.05 eV at −1. The results include those changes, while the structures and the relaxation that follows a capture are the first cell's. Any other charge takes the change of the nearest one that was repeated. Counting from the valence-band top, the first cell alone gave (+3/+2) at 0.74 eV; (+2/+1) at 1.36 eV; (+1/0) at 4.10 eV; (0/−1) at 4.67 eV.", "At a charge of +3, it has 6 N at 2.03 to 2.11 Å and 3 Al at 2.20 Å. At a charge of +2, with three unpaired electrons and 82% of the atoms' spin on one Co, it has 6 N at 2.01 to 2.33 Å and 3 Al at 2.25 Å. At a charge of +1, with two unpaired electrons and 87% of the atoms' spin on one Co, it has 6 N at 2.06 to 2.36 Å and 6 Al at 2.22 to 2.43 Å. At a charge of 0, with one unpaired electron and 88% of the atoms' spin on one Co, it has 3 N at 1.88 to 1.99 Å and 3 Al at 2.15 to 2.25 Å. At a charge of −1, it has 3 N at 1.96 Å and 6 Al at 2.11 to 2.37 Å.", "Of that relaxation, 0.26 eV is the correction for the cell's size, mostly for the ions' polarisation beyond it. The motion and its forces are only those within the cell. By the forces that set off that motion, the phonons' mean energy is 59 meV, and so the Huang–Rhys factor is 22. That makes the band 0.65 eV wide at half its height in the cold, and 0.72 eV at 300 K. The two states' parabolas cross 1.6 eV up, which is the classical barrier to capture without light. Any error in HSE06's gap passes into these energies. Stiff modes rule the phonons' mean energy, so the Huang–Rhys factor is a lower bound. This isn't the light of a transition within Co's own d or f shells, which wasn't calculated. In our tests of an earlier version of this method in GaN, emission peaks were 0.15 to 0.9 eV too low, or 4 to 26% of its gap.", "Where Co has a partly filled d or f shell, its levels are less sure, since r²SCAN misplaces such a shell. The spin isn't settled, since in the first supercell, with one unpaired electron the charge of +2 lies only about 0.02 eV higher than with three.", "With the Fermi level at the valence-band top, the formation energy is 23.32 eV at a charge of −3. By these runs that charge is never stable, and in a larger cell the defect may not keep it.", "The size correction reaches 2.9 eV in the first supercell, so the energy at a charge of +3 and +2 is less sure. HSE06 often makes so wide a gap too narrow, by a few tenths of an eV or, in the widest, by over 2 eV, so levels may lie further from one edge or both than is given, and one just inside the true gap may be missed. The edges' error also passes into the formation energies of charged states, and of those with a shallow or localised carrier.", "The chemical potentials rest on energies at 0 K in r²SCAN, by our DFT code, of the elements, the host and any competing phases, each relaxed within its symmetry and searched for lower magnetic states in small cells. Those phases were picked from lists of known and predicted crystals by earlier calculations and learned potentials' estimates, so one may have been missed. Unmeasured cells that seem to be only the host with a little of the guest weren't counted.", "No charge more positive than +3 was calculated, though it may reach one, so a level may be missing, and the formation energy too high."], "on HSE06": ["Our DFT code then relaxed the perfect cell and nine of the defect's structures in HSE06, on the same lattice. The perfect cell's atoms hardly moved. The valence-band top and the gap of 5.60 eV are HSE06's by our DFT code for the crystal's own cell, whose atoms were relaxed likewise, but on a k-mesh and with its symmetry kept. That hardly changed the gap.", "At each structure's end our DFT code searched for a lower electronic state, with the net spin free. The atoms were held in that search, so it can miss a state that is lower only once they have moved. For the states that count it found none more than 0.03 eV lower.", "At a charge of −3 the defect was also relaxed from the structure and spin that it has in DD-RSH-CAM, which gave no clearly lower state that it holds tightly.", "With r²SCAN, VASP also relaxed the states that are stable or nearly so in a larger supercell, of 156 atoms whose images lie 12.3 Å apart, and corrected them likewise. That changed their energies by −0.06 eV at +3, −0.09 eV at +2, −0.05 eV at +1, −0.01 eV at 0 and −0.05 eV at −1. HSE06 wasn't run in that cell, and its energies at those charges are given the same changes. Any other charge takes the change of the nearest one that was repeated.", "At a charge of +3, it has 6 N at 2.02 to 2.09 Å and 3 Al at 2.21 Å. At a charge of +2, with three unpaired electrons and 81% of the atoms' spin on one Co, it has 6 N at 2.01 to 2.30 Å and 3 Al at 2.26 Å. At a charge of +1, with two unpaired electrons and 87% of the atoms' spin on one Co, it has 6 N at 2.06 to 2.34 Å and 6 Al at 2.22 to 2.45 Å. At a charge of 0, with one unpaired electron and 86% of the atoms' spin on one Co, it has 3 N at 1.87 to 1.99 Å and 3 Al at 2.17 to 2.27 Å. At a charge of −1, it has 3 N at 1.95 Å and 5 Al at 2.12 to 2.36 Å.", "The defect's own relaxation in HSE06 gained 0.02 eV at +3, 0.01 eV at +2, 0.01 eV at +1, 0.01 eV at 0, 0.01 eV at −1, 0.01 eV at −2 and 0.01 eV at −3.", "Of that relaxation, 0.27 eV is the correction for the cell's size, mostly for the ions' polarisation beyond it. The motion and its forces are only those within the cell. By the forces that set off that motion, the phonons' mean energy is 89 meV, and so the Huang–Rhys factor is 8.8. That makes the band 0.62 eV wide at half its height in the cold, and 0.64 eV at 300 K. The two states' parabolas cross 3.7 eV up, which is the classical barrier to capture without light. Any error in HSE06's gap passes into these energies. Stiff modes rule the phonons' mean energy, so the Huang–Rhys factor is a lower bound. This isn't the light of a transition within Co's own d or f shells, which wasn't calculated. This hybrid's light, as it's calculated here, wasn't checked against measurement.", "Where Co has a partly filled d or f shell, its levels are less sure, since its starting structures and spins come from semilocal functionals, and a hybrid too can misplace such a shell. That near the valence-band top, and at so high a charge, (+3/+2) may not lie in the gap at all, given the error of the correction for the cell's size.", "HSE06 often makes so wide a gap too narrow, by a few tenths of an eV or, in the widest, by over 2 eV, so levels may lie further from one edge or both than is given, and one just inside the true gap may be missed."], "on DD-RSH-CAM": ["Our DFT code then relaxed the perfect cell and eight of the defect's structures in DD-RSH-CAM, on the same lattice. The perfect cell's atoms hardly moved. The valence-band top and the gap of 6.40 eV are DD-RSH-CAM's by our DFT code for the crystal's own cell, whose atoms were relaxed likewise, but on a k-mesh and with its symmetry kept. That hardly changed the gap. DD-RSH-CAM's share of exact exchange falls from 100% at short range to 24% at long range, which is the inverse of the crystal's electronic permittivity, and is half way between at 0.3 Å.", "At each structure's end our DFT code searched for a lower electronic state, with the net spin free. The atoms were held in that search, so it can miss a state that is lower only once they have moved. At a charge of −3 the state that counts is that search's, with opposed moments and no net spin, and lies 0.98 eV below the state with no net spin from which the search began, which is part of its gain on relaxing.", "With r²SCAN, VASP also relaxed the states that are stable or nearly so in a larger supercell, of 156 atoms whose images lie 12.3 Å apart, and corrected them likewise. That changed their energies by −0.06 eV at +3, −0.09 eV at +2, −0.05 eV at +1, −0.01 eV at 0 and −0.05 eV at −1. DD-RSH-CAM wasn't run in that cell, and its energies at those charges are given the same changes. Any other charge takes the change of the nearest one that was repeated.", "As the Fermi level rises through the gap, the defect's charge goes from +2 to +1, then −2. (+2/+1) lies 2.77 eV above the valence-band top and 3.62 eV below the conduction-band bottom. (+1/−2) lies 6.25 eV above the valence-band top and 0.15 eV below the conduction-band bottom. It takes more than one electron at once (negative U), and there the charge 0 lies 0.01 eV higher and −1 lies 0.35 eV higher.", "At a charge of +2, with three unpaired electrons and 87% of the atoms' spin on one Co, it has 6 N at 2.03 to 2.28 Å and 3 Al at 2.25 Å. At a charge of +1, with two unpaired electrons and 91% of the atoms' spin on one Co, it has 6 N at 2.09 to 2.30 Å and 6 Al at 2.19 to 2.49 Å. At a charge of −2, with one unpaired electron and 72% of the atoms' spin on one Co, it has 3 N at 2.02 to 2.09 Å and 6 Al at 2.14 to 2.36 Å, and one N atom has moved 0.9 Å off its site.", "At a charge of −3 it can rearrange, but the best such structure that was found misses being stable by 0.14 eV where it comes nearest: it has 3 N at 2.17 to 2.20 Å and 6 Al at 2.27 to 2.40 Å, and 3 N atoms have moved 0.8 Å off their sites.", "The defect's own relaxation in DD-RSH-CAM gained 0.06 eV at +3, 0.04 eV at +2, 0.04 eV at +1, 0.02 eV at 0, 0.02 eV at −1, 0.31 eV at −2 and 1.02 eV at −3.", "At a charge of +2 the defect can capture an electron from the conduction-band bottom, which frees 3.62 eV. The atoms then move, by 1.0 amu^½ Å in mass-weighted distance, and give 0.81 eV to phonons, so the emission peaks at 2.81 eV. Of that relaxation, 0.28 eV is the correction for the cell's size, mostly for the ions' polarisation beyond it. The motion and its forces are only those within the cell. By the forces that set off that motion, the phonons' mean energy is 89 meV, and so the Huang–Rhys factor is 9.1. That makes the band 0.63 eV wide at half its height in the cold, and 0.65 eV at 300 K. The two states' parabolas cross 2.4 eV up, which is the classical barrier to capture without light. Any error in DD-RSH-CAM's gap passes into these energies. Stiff modes rule the phonons' mean energy, so the Huang–Rhys factor is a lower bound. This isn't the light of a transition within Co's own d or f shells, which wasn't calculated. This hybrid's light, as it's calculated here, wasn't checked against measurement.", "Where Co has a partly filled d or f shell, its levels are less sure, since its starting structures and spins come from semilocal functionals, and a hybrid too can misplace such a shell. That near the conduction-band bottom, and at so high a charge, (+1/−2) may not lie in the gap at all, given the error of the correction for the cell's size."]}, "run_times": ["HSE06 single point, with a search for lower states, in our DFT code (64 atoms): 76 s on 8 vCPUs (AMD EPYC).", "HSE06 relaxation, with a search for lower states, in our DFT code (64 atoms): 37 s on 8 vCPUs (AMD EPYC).", "HSE06 band edges of the host in our DFT code, 2 runs (4 atoms): 5 to 7 s each on 16 vCPUs (AMD EPYC, Intel Xeon).", "HSE06 relaxation of the host's own cell in our DFT code (4 atoms): 16 s on 8 vCPUs (Intel Xeon).", "HSE06 relaxation, with a search for lower states, in our DFT code, 9 runs (65 atoms): 14 to 28 s each on one H200.", "DD-RSH-CAM single point, with a search for lower states, in our DFT code (64 atoms): 127 s on 8 vCPUs (AMD EPYC).", "DD-RSH-CAM relaxation, with a search for lower states, in our DFT code (64 atoms): 60 s on 8 vCPUs (AMD EPYC).", "DD-RSH-CAM band edges of the host in our DFT code (4 atoms): 6 s on 16 vCPUs (AMD EPYC).", "DD-RSH-CAM relaxation of the host's own cell in our DFT code (4 atoms): 20 s on 8 vCPUs (Intel Xeon).", "DD-RSH-CAM relaxation, with a search for lower states, in our DFT code, 8 runs (65 atoms): 29 to 56 s each on one H200.", "HSE06 single point, with a search for lower states, in our DFT code (65 atoms): 11 s on one H200.", "DD-RSH-CAM single point, with a search for lower states, in our DFT code (65 atoms): 34 s on one H200.", "HSE06 single point of a reference in our DFT code (2 atoms): 349 s on 8 vCPUs (AMD EPYC).", "r²SCAN single point, with a search for lower states, in our DFT code, 6 runs (64 to 65 atoms): 29 to 72 s each on 8 vCPUs (AMD EPYC, Intel Xeon).", "r²SCAN single point of a reference in our DFT code (2 atoms): 28 s on 8 vCPUs (AMD EPYC).", "G₀W₀ of the host in our DFT code (4 atoms): 4 s on 16 vCPUs (AMD EPYC).", "G₀W₀ of a doped supercell in our DFT code (65 atoms): 21 s on 16 vCPUs (AMD EPYC)."]}